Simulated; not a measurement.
{"formula": "PaPdP2", "space_group": "I4/mmm", "property": "relaxed structure and formation energy", "method": {"name": "r²SCAN", "program": "dft", "known_error": "On compounds of Pa to Cm in our tests, with or without rVV10, it missed over 50 measured formation enthalpies by 0.07 to 0.08 eV per atom and 147 volumes by 2.2% on average. Its competing phases and elements may have used any of our builds. Put on one zero, their energies agreed within 0.13 meV per atom in nine of ten, but about one magnetic run in fifty ended in another state."}, "notes": ["A learned potential took the relaxation's first steps, and DFT finished it. No distortion of lower symmetry was looked for, except any that an order of spins or orbitals brings, so the crystal may be unstable against one.", "The values with spin–orbit coupling rest on a further run, with no atom moved. All the others leave it out. With Pa to Cm we haven't tested the coupling's effect on the formation energy against measurement, and it can differ much between functionals and between programs.", "The hull is built from a list of measured and predicted phases of these elements, in the same method. Most of those were relaxed by a learned potential and then loosely by DFT, which in a few left the potential's cell as it was.", "In our tests the cohesive energies of 22 transition metals missed by 0.4 eV per atom on average, and a compound carries its elements' errors in proportion.", "In our tests the cohesive energies of Th to Cm missed by up to 1 eV per atom.", "The states at the Fermi level are averaged over about 0.1 eV.", "A label such as P1 counts that element's sites, in the structure's order.", "Our list of phases has no other structure of this formula, so none was compared.", "Few compounds of Pa have been made, so a missing competing phase is likelier than usual.", "Protactinium has no stable isotope, so this crystal is radioactive."], "values": {"formation_energy_eV_per_atom": -1.039, "energy_above_hull_meV_per_atom": 0, "cohesive_energy_eV_per_atom": 5.35, "band_gap_eV": 0.0, "states_at_fermi_level_per_eV_per_atom": 0.3, "unenhanced_sommerfeld_coefficient_mJ_per_K2_per_mol_of_atoms": 0.7, "density_g_per_cm3": 9.45, "volume_Å3_per_atom": 17.55, "magnetic_order": "none", "formation_energy_with_spin_orbit_eV_per_atom": -1.047, "band_gap_with_spin_orbit_eV": 0.0, "states_at_fermi_level_with_spin_orbit_per_eV_per_atom": 0.32, "dimensions_of_bonding": 3, "is_polar": false, "nearest_neighbours_Å": {"Pd–P": 2.57, "P–P": 2.76, "Pa–P": 2.84}, "neighbours": {"Pa": "8 P (4 at 2.84 and 4 at 2.90 Å), 4 Pd at 3.22 Å and 4 Pa at 3.90 Å", "Pd": "4 P at 2.57 Å, 4 Pd at 2.76 Å and 4 Pa at 3.22 Å [PdP₄ tetrahedron, angles 99 to 115°]", "P1": "4 P at 2.76 Å and 4 Pa at 2.84 Å", "P2": "4 Pd at 2.57 Å and 4 Pa at 2.90 Å"}, "lowest_mixture_of_other_formulas": [{"formula": "Pa2PdP3", "space_group": "Pnma", "share_of_atoms": 0.75, "formation_energy_eV_per_atom": -1.218, "structure_is_from": "Alexandria"}, {"formula": "PdP2", "space_group": "C2/c", "share_of_atoms": 0.15, "formation_energy_eV_per_atom": -0.497, "structure_is_from": "the Materials Project"}, {"formula": "Pd3P", "space_group": "Pnma", "share_of_atoms": 0.1, "formation_energy_eV_per_atom": -0.509, "structure_is_from": "the Materials Project"}], "energy_above_that_mixture_meV_per_atom": 0}, "structure": {"cell": {"a": 3.9, "c": 18.463}, "sites": [["Pa", "4e", 0, 0, 0.1115], ["Pd", "4d", 0, 0.5, 0.25], ["P", "4c", 0, 0.5, 0], ["P", "4e", 0, 0, 0.3403]], "relaxed_in": "r²SCAN", "before_relaxation": {"source": "a calculated one from the Alexandria database", "space_group": "I4/mmm", "cell": {"a": 3.912, "c": 18.415}, "sites": [["Pa", "4e", 0, 0, 0.1114], ["Pd", "4d", 0, 0.5, 0.25], ["P", "4c", 0, 0.5, 0], ["P", "4e", 0, 0, 0.3417]]}}, "notes_on_the_results": {"notes": ["Through its 8 P, Pa shares faces with 5 Pa, edges with 4 Pd, and corners with 8 Pa and 8 Pd. Through its 4 P, Pd shares edges with 4 Pa and 4 Pd, and corners with 8 Pa and 4 Pd (Pd–P–Pd 99°).", "The formation energy is relative to tetragonal Pa, fcc Pd (ferromagnetic in r²SCAN, unlike the real metal; the moments lower that metal by about 10 meV per Pd atom) and black P (measured enthalpies usually start from red P or else from white P, which lies higher).", "The relaxed crystal is itself among the listed phases, one from Alexandria.", "No lower state came from starting with parallel or opposed spins.", "Its electrons could fill whole bands, but these overlap the next by at least 1.27 eV. DFT can miss strong correlation in the 5f bands of protactinium, so the real states at the Fermi level may be quite different."]}, "run_times": {"relaxation_and_ground_state": ["The learned potential PET-MAD, first guess at the structure, which DFT may not use (8 atoms): 16 s on 4 vCPUs (Intel Xeon).", "r²SCAN single point, 10 runs: from 11 s (8 atoms, 243 k-points, spin-polarised, light settings) to 25 s (16 atoms, 128 k-points, spin-polarised, light settings) on 4 vCPUs (Intel Xeon), summing to 2.8 min.", "r²SCAN single point, 2 runs (16 atoms, 128 k-points, spin-polarised, light settings): 17 to 18 s each on 16 vCPUs (Intel Xeon).", "r²SCAN relaxation (8 atoms, 256 k-points, 5 steps): 23 s on 4 vCPUs (Intel Xeon).", "r²SCAN single point with band energies (8 atoms, 400 k-points, bands at 157 k-points): 36 s on 4 vCPUs (Intel Xeon).", "r²SCAN single point with density of states (8 atoms, 144 k-points, 1,152-point k-mesh for the density of states): 21 s on 4 vCPUs (Intel Xeon).", "r²SCAN+SOC single point with density of states (8 atoms, 144 k-points, 1,152-point k-mesh for the density of states): 25 s on 16 vCPUs (Intel Xeon).", "Together these used 34 vCPU-minutes."]}}